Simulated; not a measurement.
{"series": "W on Ga's site in β-Ga2O3, at each charge, as a scatterer of heat", "what_changes": "the charge", "about": "These values are gathered from the members' own records, and the series may have further members that aren't given here. A pair of members is compared in the methods that have both. The methods disagree on it if two put it in opposite orders, each by more than any stated margin, and it's otherwise too close to tell if one is within that margin. Signs are counted likewise. A percentage is null where the mean size is within the margin. Agreement between methods doesn't show that they're right.", "quantities": [{"quantity": "the thermal resistivity that 1e20 defects per cm³ add at 300 K, in m K/kW", "methods_and_checks": ["Each value is from VASP's force constants in that method, our T-matrix for one defect, and phono3py's Boltzmann equation, with our own sum over the three lowest branches. HSE06 and PBEsol take part of their force constants from r²SCAN, so the three aren't independent. Scattering by free carriers is left out, and for dopants that give them the measured added resistivity is typically four times r²SCAN's. For other impurities r²SCAN's is typically off by a factor of 1.6, either way. Both missed our pass mark of 1.5. Defects nearly always lower the conductivity, so the tally of signs says little here."], "members": [{"member": "a charge of +3", "note": "It's at 4i (0.3412, 0, 0.1853).", "r²SCAN": 36.0, "HSE06": 40.0, "PBEsol": 37.2}, {"member": "a charge of +2", "note": "It's at 4i (0.3412, 0, 0.1853).", "r²SCAN": 15.1, "HSE06": 14.8, "PBEsol": 15.9}], "agreement": {"all methods": {"on_each_member's_sign": {"agree": 2, "disagree": 0}, "on_each_pair's_order": {"agree": 1, "disagree": 0}}, "HSE06 against r²SCAN": {"on_each_member's_sign": {"agree": 2, "disagree": 0}, "on_each_pair's_order": {"agree": 1, "disagree": 0}, "mean_difference": 1.85, "mean_absolute_difference_as_percent_of_the_mean_size": 8.4, "mean_absolute_difference_in_changes_between_members_as_percent_of_their_mean_size": 20.6}, "PBEsol against r²SCAN": {"on_each_member's_sign": {"agree": 2, "disagree": 0}, "on_each_pair's_order": {"agree": 1, "disagree": 0}, "mean_difference": 1.0, "mean_absolute_difference_as_percent_of_the_mean_size": 3.9, "mean_absolute_difference_in_changes_between_members_as_percent_of_their_mean_size": 1.9}}}, {"quantity": "the fall in the conductivity, as a mean over directions, at 300 K with 1e20 defects per cm³, in per cent", "methods_and_checks": ["Each value is from VASP's force constants in that method, our T-matrix for one defect, and phono3py's Boltzmann equation, with our own sum over the three lowest branches. HSE06 and PBEsol take part of their force constants from r²SCAN, so the three aren't independent. Scattering by free carriers is left out, and for dopants that give them the measured added resistivity is typically four times r²SCAN's. For other impurities r²SCAN's is typically off by a factor of 1.6, either way. Both missed our pass mark of 1.5. Defects nearly always lower the conductivity, so the tally of signs says little here."], "members": [{"member": "a charge of +3", "note": "It's at 4i (0.3412, 0, 0.1853).", "r²SCAN": 40.7, "HSE06": 39.7, "PBEsol": 39.1}, {"member": "a charge of +2", "note": "It's at 4i (0.3412, 0, 0.1853).", "r²SCAN": 22.3, "HSE06": 19.6, "PBEsol": 21.5}], "agreement": {"margin": 1.0, "all methods": {"on_each_member's_sign": {"agree": 2, "disagree": 0}, "on_each_pair's_order": {"agree": 1, "disagree": 0}}, "HSE06 against r²SCAN": {"on_each_member's_sign": {"agree": 2, "disagree": 0}, "on_each_pair's_order": {"agree": 1, "disagree": 0}, "mean_difference": -1.85, "mean_absolute_difference_as_percent_of_the_mean_size": 5.9, "mean_absolute_difference_in_changes_between_members_as_percent_of_their_mean_size": 9.2}, "PBEsol against r²SCAN": {"on_each_member's_sign": {"agree": 2, "disagree": 0}, "on_each_pair's_order": {"agree": 1, "disagree": 0}, "mean_difference": -1.2, "mean_absolute_difference_as_percent_of_the_mean_size": 3.8, "mean_absolute_difference_in_changes_between_members_as_percent_of_their_mean_size": 4.3}}}, {"quantity": "the guest's mean stiffness against being moved alone, as a change in per cent from that of the atom that it replaces", "methods_and_checks": ["Each value is from VASP's force constants in that method, our T-matrix for one defect, and phono3py's Boltzmann equation, with our own sum over the three lowest branches. HSE06 and PBEsol take part of their force constants from r²SCAN, so the three aren't independent. Scattering by free carriers is left out, and for dopants that give them the measured added resistivity is typically four times r²SCAN's. For other impurities r²SCAN's is typically off by a factor of 1.6, either way. Both missed our pass mark of 1.5."], "members": [{"member": "a charge of +3", "note": "It's at 4i (0.3412, 0, 0.1853).", "r²SCAN": 123.0, "HSE06": 142.0, "PBEsol": 137.0}, {"member": "a charge of +2", "note": "It's at 4i (0.3412, 0, 0.1853).", "r²SCAN": 105.0, "HSE06": 120.0, "PBEsol": 121.0}], "agreement": {"margin": 2.0, "all methods": {"on_each_member's_sign": {"agree": 2, "disagree": 0}, "on_each_pair's_order": {"agree": 1, "disagree": 0}}, "HSE06 against r²SCAN": {"on_each_member's_sign": {"agree": 2, "disagree": 0}, "on_each_pair's_order": {"agree": 1, "disagree": 0}, "mean_difference": 17.0, "mean_absolute_difference_as_percent_of_the_mean_size": 14.9, "mean_absolute_difference_in_changes_between_members_as_percent_of_their_mean_size": 22.2}, "PBEsol against r²SCAN": {"on_each_member's_sign": {"agree": 2, "disagree": 0}, "on_each_pair's_order": {"agree": 1, "disagree": 0}, "mean_difference": 15.0, "mean_absolute_difference_as_percent_of_the_mean_size": 13.2, "mean_absolute_difference_in_changes_between_members_as_percent_of_their_mean_size": 11.1}}}]}